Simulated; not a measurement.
{"formula": "RbNdSe2", "space_group": "R-3m", "property": "dielectric response", "method": {"name": "r²SCAN perturbation theory for the field, and r²SCAN+rVV10 finite displacements for the vibrations, at 0 K", "program": "our DFT code", "known_error": "In our tests against measurements, in r²SCAN, electronic permittivities of main-group and closed-shell compounds were typically 4% too high (65 crystals), and static ones under 20 were 4% off (85, mostly measured at room temperature), but no tested crystal had 4f in the core without being an oxide."}, "notes": ["The indices and the reflectance, at normal incidence, hold well below the gap and above the vibrations, and the polarisability is by Clausius and Mossotti's relation. A single permittivity is a mean over directions, and the single index and the reflectance follow from the mean electronic permittivity. The principal indices are listed lowest first, and the birefringence is their spread.", "Tensors have x along a and y in the plane of a and b, and a Born tensor is that of the atom at its site's listed position, with a row for each direction of the field.", "The listed frequencies are harmonic, at Γ and transverse, with each degenerate set given once. Stability away from Γ wasn't calculated.", "The remaining notes are on the crystal's structure and ground state.", "Nd is calculated as trivalent, with its 4f electrons held in the core, so their moment and levels are left out. Its PAW file is pslibrary's, regenerated with an added f projector that was set by agreement with VASP.", "The gap in r²SCAN+rVV10 is usually too narrow, but the 4f levels that are left out, above all Pr's and Tb's, can really lie inside a wide gap, and make the real one narrower still."], "structure": {"cell": {"a": 4.335, "c": 23.738}, "sites": [["Rb", "3a", 0, 0, 0], ["Nd", "3b", 0, 0, 0.5], ["Se", "6c", 0, 0, 0.2346]], "relaxed_in": "r²SCAN+rVV10", "starting_structure": "a measured one from the Crystallography Open Database"}, "values": {"static_permittivity": 12.1, "electronic_permittivity": 5.04, "ionic_permittivity": 7.09, "refractive_index": 2.25, "principal_refractive_indices": [2.041, 2.342, 2.342], "birefringence": 0.3, "reflectance_below_the_gap": 0.147, "electronic_polarisability_Å3_per_formula_unit": 17.7, "static_permittivity_tensor": [[14.5, 0, 0], [0, 14.5, 0], [0, 0, 7.39]], "electronic_permittivity_tensor": [[5.48, 0, 0], [0, 5.48, 0], [0, 0, 4.17]], "born_charges_e": [{"site": "Rb", "mean": 1.27, "tensor": [[1.01, 0, 0], [0, 1.01, 0], [0, 0, 1.8]]}, {"site": "Nd", "mean": 3.65, "tensor": [[4.52, 0, 0], [0, 4.52, 0], [0, 0, 1.91]]}, {"site": "Se", "mean": -2.46, "tensor": [[-2.77, 0, 0], [0, -2.77, 0], [0, 0, -1.85]]}], "infrared_active_frequencies_cm-1": [72, 110, 121, 172], "permittivity_that_each_adds": [0.0, 0.73, 6.01, 0.35], "other_optical_frequencies_cm-1": [127, 158], "highest_polar_longitudinal_frequency_cm-1": 199}, "ground_state": {"method": "r²SCAN+rVV10", "program": "our DFT code", "energy_above_hull_meV_per_atom": 0, "magnetic_order_without_4f_moments": "none"}, "notes_on_the_results": {"notes": ["Of the 7.09 that the ions add to the mean permittivity, 6.01 comes from the vibration at 121 cm⁻¹ (kinetic energy 56% Se and 40% Nd) and 0.73 from that at 110 cm⁻¹ (76% Rb and 19% Se). The polar vibrations' mean frequency, weighted by what each adds and taken over inverse squares, is 121 cm⁻¹.", "The lowest optical vibration's kinetic energy is 74% Rb and 23% Nd, and the highest one's 58% Nd and 41% Se.", "The structure's symmetry forbids piezoelectricity."]}, "run_times": {"this_property": ["Our DFT code, r²SCAN+rVV10 finite-difference Γ-point phonons with their ground state (4 atoms, 108 k-points): 64 s on 16 vCPUs (AMD EPYC).", "Our DFT code, r²SCAN DFPT permittivity and Born charges with their ground state (4 atoms, 108 k-points, 256-point k-mesh for the field's response in a reduced basis, 400-point k-mesh for the sum of the electric susceptibility): 2.0 min on 4 vCPUs (AMD EPYC).", "Together these used 25 vCPU-minutes."]}}